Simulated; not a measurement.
{"formula": "NH6AsO4", "space_group": "I-42d", "property": "relaxed structure and ground state", "method": {"name": "LDA", "program": "dft", "in_general": "The crystal is relaxed with density functional theory in a plane-wave PAW code, using LDA, the local density approximation, with spin. DFT starts from a learned potential's guess (PET-MAD or PET-OMat) where that lies near the starting structure, and from the starting structure too where the guess goes far. A few collinear magnetic orders are tried wherever a moment survives, and the relaxation keeps the starting symmetry unless such an order lowers it. All this is at 0 K, for perfectly ordered crystals, without zero-point energy, spin–orbit coupling, a Hubbard U or long-range dispersion forces.", "caveats": ["Its PAW files were made for PBE, and in tests two programs' LDA formation energies typically differed by 0.01 eV per atom, and by 0.02 in oxides.", "In the real crystal, the H of each of the shortest hydrogen bonds lies in one of two places at random. Here it lies midway between them."]}, "structure": {"cell": {"a": 7.453, "c": 7.698}, "sites": [["N", "4a", 0, 0, 0], ["H", "8d", 0.3382, 0.25, 0.125], ["H", "16e", 0.0196, 0.6151, 0.3259], ["As", "4b", 0, 0, 0.5], ["O", "16e", 0.0888, 0.6663, 0.8717]], "relaxed_in": "LDA", "starting_structure": "a calculated one from the Materials Project", "before_relaxation": {"space_group": "I-42d", "cell": {"a": 7.633, "c": 8.01}, "sites": [["N", "4a", 0, 0, 0], ["H", "8d", 0.3428, 0.25, 0.125], ["H", "16e", 0.0155, 0.6114, 0.323], ["As", "4b", 0, 0, 0.5], ["O", "16e", 0.0913, 0.6644, 0.8693]]}}, "values": {"volume_Å3_per_atom": 8.91, "density_g_per_cm3": 2.47, "formation_energy_eV_per_atom": -1.16, "band_gap_eV": 4.46, "least_direct_gap_eV": 4.57, "magnetic_order": "none"}, "notes_on_the_results": {"notes": ["Relaxed NH₆AsO₄: space group I-42d, 24 atoms in the primitive cell, 8.91 Å³ per atom, 2.47 g/cm³", "Neighbours: N has 4 H at 1.05 Å. H1 has 2 O at 1.20 Å (177° apart). H2 has 1 N at 1.05 Å, and faces 1 O at 1.76 Å (N–H···O 158°). As has 4 O at 1.69 Å [AsO₄ tetrahedron]. O has 1 H at 1.20 Å and 1 As at 1.69 Å.", "Formation energy: −1.160 eV per atom, from N₂ molecules, H₂ molecules, grey As (space group R-3m) and O₂ molecules.", "Magnetism: no moments survive from a start with parallel spins.", "Band gap (LDA): 4.46 eV, indirect, from a point near k = (0.38, 0.38, 0.01) to Γ. The least direct gap is 4.57 eV, at Γ. Here k is in the reciprocal axes of the conventional cell."]}, "run_times": {"this_calculation": ["LDA single point (24 atoms, 45 k-points, spin-polarised): 8 s on 4 vCPUs (AMD EPYC).", "LDA relaxation (24 atoms, 45 k-points, 11 steps): 24 s on 4 vCPUs (AMD EPYC).", "LDA relaxation (24 atoms, 192 k-points, 2 steps): 6 s on 16 vCPUs (AMD EPYC).", "LDA single point with band energies, 2 runs (24 atoms, 45 k-points): 8 s (bands at 37 k-points) and 9 s (bands at 14 k-points) on 4 vCPUs.", "Together these used 4.9 vCPU-minutes."]}}